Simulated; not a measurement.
{"formula": "SnGe2Se6", "space_group": "C2/c", "property": "band gap under pressure", "method": {"name": "r²SCAN+rVV10, from cells of slightly less and more volume with the shape and atoms relaxed, at 0 K", "program": "dft", "known_error": "In our tests of r²SCAN on nine mostly stiff crystals without moments, the gap's dE/d ln V was on average 1.0 eV from the measured one and its dE/dP 7 meV per GPa, though a soft crystal's error per GPa can be many times that."}, "notes": ["The slopes leave out spin–orbit coupling, which can change them.", "The remaining notes are on the crystal's structure and ground state.", "The gap in r²SCAN+rVV10 is typically 20 to 30% too narrow, by our tests."], "structure": {"cell": {"a": 13.414, "b": 13.425, "c": 6.184, "beta": 114.93}, "sites": [["Sn", "4e", 0, 0.1939, 0.25], ["Ge", "8f", 0.2062, 0.4188, 0.327], ["Se", "8f", 0.1072, 0.0795, 0.608], ["Se", "8f", 0.1263, 0.2763, 0.0908], ["Se", "8f", 0.1415, 0.4266, 0.6256]], "relaxed_in": "r²SCAN+rVV10", "starting_structure": "a calculated one from the Alexandria database"}, "values": {"gap_slope_with_pressure_meV_per_GPa": -56.3, "gap_slope_with_log_volume_eV": 1.26, "least_direct_gap_slope_with_log_volume_eV": 1.28, "hydrostatic_bulk_modulus_GPa": 22.4}, "ground_state": {"method": "r²SCAN+rVV10", "program": "dft", "energy_above_hull_meV_per_atom": 59, "band_gap_eV": 1.51, "band_gap_with_spin_orbit_eV": 1.43, "magnetic_order": "none"}, "notes_on_the_results": {"notes": ["With 2% less and more volume (steps of 0.02 in ln V), and the shape and atoms relaxed, the pressure changes by +0.48 and −0.42 GPa, which is a bulk modulus of 22.4 GPa. Each 1% of volume changes a by 0.28%, b by 0.46% and c by 0.34%, and the angles too.", "The r²SCAN+rVV10 gap changes by −28 meV when squeezed and by +22 meV when stretched, so dE/d ln V is 1.26 eV and dE/dP is −56.3 meV per GPa.", "The gap stays direct, so the least direct gap has nearly the same slope."]}, "run_times": {"this_property": ["r²SCAN+rVV10 relaxation in a fixed cell, 9 runs (18 atoms, 81 k-points): from 20 s (4 steps) to 2.3 min (6 steps) on 16 vCPUs, summing to 10 min.", "r²SCAN+rVV10 single point with band energies, 3 runs (18 atoms, 24 k-points): from 9 s (bands at 51 k-points) to 29 s (bands at 50 k-points) on 16 vCPUs, summing to 66 s.", "Together these used 3.0 vCPU-hours."]}}